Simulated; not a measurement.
{"formula": "CaCuAs", "space_group": "P6_3/mmc", "property": "point defect", "of": {"defect": "Ge on As's site"}, "method": {"name": "r²SCAN supercell at one k-point, searched from several starting structures in PBEsol, corrected for its size, and set against HSE06's band edges", "program": "VASP 6.6.1, with our DFT code for the band edges and the permittivity, and pydefect 0.10.1 for the correction", "known_error": "Twenty-four acceptors' levels were 0.26 eV from measured ones on average, and mostly too deep; formation energies were 0.5 eV off for Schottky and Frenkel pairs, nearly all in halides, and a like calculation of neutral oxygen vacancies was 0.8 eV off."}, "notes": ["Charges from +1 to −1 were calculated, in a supercell of 48 atoms whose images lie 10.7 Å apart. There, at one mean-value k-point, away from Γ, VASP relaxed eight defect structures with PBEsol, and then, with r²SCAN, the best at each charge that the defect held. A relaxation stops, often at its first step in the second functional, once it is predicted to gain under 4 meV more in the first or 8 meV in the second, and that gain is counted. One that runs out of steps may have up to 50 meV left. The size correction (after Kumagai and Oba) uses a static permittivity of 20 to 22 by axis."], "caution": "Some of these results are doubtful; see the notes after them.", "structure": {"cell": {"a": 4.158, "c": 7.945}, "sites": [["Ca", "2a", 0, 0, 0], ["Cu", "2c", "1/3", "2/3", 0.25], ["As", "2d", "1/3", "2/3", 0.75]], "relaxed_in": "r²SCAN", "starting_structure": "a calculated one from the Materials Project"}, "values": {"host_band_gap_eV": 0.52, "stable_charges": [0, -1], "transition_levels": [{"charges": "0/-1", "above_valence_band_eV": 0.01, "below_conduction_band_eV": 0.51, "kind": "shallow acceptor"}], "formation_energy_with_fermi_level_at_valence_band_top_eV": {"0": -0.04, "-1": -0.04}, "formation_energy_with_fermi_level_in_mid_gap_eV": -0.29, "growth_for_these_energies": {"favours_the_defect": "most", "chemical_potentials_from_elements_at_0_K_eV": {"Ge": -0.43, "As": -1.64}, "in_equilibrium_with": ["elemental Cu", "solid Ca₃As₂ from our own calculations", "solid CaCu₂Ge₂ from the Materials Project"]}}, "ground_state": {"method": "r²SCAN", "program": "our DFT code", "energy_above_hull_meV_per_atom": 0, "magnetic_order": "none"}, "notes_on_the_results": {"notes": ["Aligned by the mean electrostatic potential, HSE06's valence-band top lies 0.27 eV below r²SCAN's, and its conduction-band bottom 0.12 eV above r²SCAN's, whose gap is 0.13 eV with the supercell's settings. Unless it is said below, a deep level stays put while those edges move, so its depth changes by that edge's shift.", "The level (0/−1) is shallow: no deeper state of its hole was found by a search that began in PBEsol, and a hydrogen-like model with a calculated band mass of 0.2 free-electron masses binds it by under 0.01 eV.", "At a charge of −1, it has 3 Cu at 2.39 Å and 6 Ca at 3.09 Å, where As had 3 Cu at 2.40 Å and 6 Ca at 3.12 Å.", "When neutral it costs about nothing, so it mixes freely with the host.", "With so narrow a gap in r²SCAN the bands are far from parabolic, so the band mass is rough, and so is a shallow level's depth. Only the nearest neighbours are listed, so longer bonds may be left out.", "The remaining notes are on the crystal's structure and ground state.", "In r²SCAN, a gap as narrow as this crystal's is often half the real one, or less."]}, "run_times": {"this_property": ["Our DFT code, r²SCAN single point (6 atoms, 108 k-points): 4 s on 4 vCPUs (AMD EPYC).", "Our DFT code, HSE06 single point with band energies (6 atoms, 196 k-points, bands at 2 k-points): 40 s on 16 vCPUs (AMD EPYC).", "Our DFT code, r²SCAN single point with band energies (6 atoms, 196 k-points, bands at 4 k-points): 6 s on 4 vCPUs (AMD EPYC).", "Our DFT code, r²SCAN DFPT Γ-point phonons, permittivity and Born charges with their ground state (6 atoms, 256 k-points, further k-points of its own for the field's response): 41 s on 16 vCPUs (AMD EPYC).", "pydefect, finite-size charge corrections, 7 runs: 3 s each on 4 vCPUs, summing to 21 s.", "Its runs, timed or not, include those on the perfect crystal, and any on an element, but not those behind its hull of competing phases."]}}